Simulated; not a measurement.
{"formula": "C11H8Br3O7Re", "space_group": "P-1", "property": "band gap", "method": {"name": "HSE06, without phonons or spin–orbit coupling, but for the values that name the coupling", "program": "dft", "known_error": ""}, "notes": ["The change that spin–orbit coupling makes to the gap is from HSE06 made self-consistent with it.", "Coordinates of k are in the reciprocal axes of the conventional cell."], "values": {"band_gap_eV": 2.67, "gap_type": "indirect, but nearly direct", "valence_top_at": "zone-boundary point k = (0, 0.5, 0)", "conduction_bottom_at": "zone-boundary point k = (0, 0.5, −0.5)", "least_direct_gap_eV": 2.68, "least_direct_gap_at": "zone-boundary point k = (0, 0.5, 0)", "band_gap_with_spin_orbit_eV": 2.65, "least_direct_gap_with_spin_orbit_eV": 2.66}, "structure": {"cell": {"a": 8.902, "b": 9.358, "c": 9.86, "alpha": 108.96, "beta": 95.07, "gamma": 101.62}, "sites": [["Re", "2i", 0.0426, 0.0096, 0.2564], ["H", "2i", 0.0951, 0.874, 0.9303], ["H", "2i", 0.2106, 0.9025, 0.8213], ["H", "2i", 0.2421, 0.6148, 0.6599], ["H", "2i", 0.2441, 0.6812, 0.1965], ["H", "2i", 0.2523, 0.6623, 0.5007], ["H", "2i", 0.3251, 0.9093, 0.6354], ["H", "2i", 0.4261, 0.6674, 0.6102], ["H", "2i", 0.4785, 0.6067, 0.8387], ["C", "2i", 0.0456, 0.1873, 0.4196], ["C", "2i", 0.116, 0.3095, 0.9435], ["C", "2i", 0.1507, 0.4469, 0.067], ["C", "2i", 0.1859, 0.9525, 0.3686], ["C", "2i", 0.2025, 0.2805, 0.8217], ["C", "2i", 0.2147, 0.1373, 0.2162], ["C", "2i", 0.2482, 0.5922, 0.0952], ["C", "2i", 0.3103, 0.6898, 0.6114], ["C", "2i", 0.3266, 0.3909, 0.8035], ["C", "2i", 0.3483, 0.6382, 0.0092], ["C", "2i", 0.3881, 0.5475, 0.882], ["O", "2i", 0.002, 0.195, 0.9339], ["O", "2i", 0.0434, 0.2978, 0.5158], ["O", "2i", 0.136, 0.9464, 0.8825], ["O", "2i", 0.1593, 0.1432, 0.7262], ["O", "2i", 0.2766, 0.9167, 0.4354], ["O", "2i", 0.3204, 0.217, 0.1947], ["O", "2i", 0.3211, 0.8485, 0.6984], ["Br", "2i", 0.0358, 0.439, 0.2188], ["Br", "2i", 0.4194, 0.3129, 0.6374], ["Br", "2i", 0.4489, 0.8534, 0.079]], "relaxed_in": "r²SCAN+rVV10", "starting_structure": "a measured one from the Crystallography Open Database"}, "ground_state": {"method": "r²SCAN+rVV10", "program": "dft", "energy_above_hull_meV_per_atom": 253, "band_gap_eV": 2.04, "band_gap_with_spin_orbit_eV": 2.02, "magnetic_order": "none"}, "run_times": {"this_property": ["HSE06 single point with band energies, 2 runs (60 atoms): 49 s (12 k-points, bands at 6 k-points) and 76 s (8 k-points, bands at 2 k-points) on 32 vCPUs (Intel Xeon).", "HSE06+SOC single point with band energies (60 atoms, 8 k-points, bands at 2 k-points): 4.8 min on 32 vCPUs (Intel Xeon).", "Together these used 3.6 vCPU-hours."]}}